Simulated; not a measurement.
{"formula": "AuCl3", "space_group": "P2_1/c", "property": "relaxed structure and ground state", "method": {"name": "rev-vdW-DF2", "program": "VASP 6.6.1", "in_general": "The crystal is relaxed with density functional theory in VASP, a plane-wave PAW code, using rev-vdW-DF2, a nonlocal van der Waals functional, with spin. DFT starts from a learned potential's guess (PET-MAD or PET-OMat) where that lies near the starting structure, and from the starting structure too where the guess goes far. A few collinear magnetic orders are tried wherever a moment survives, and the relaxation keeps the starting symmetry unless such an order lowers it. All this is at 0 K, for perfectly ordered crystals, without zero-point energy, spin–orbit coupling or a Hubbard U. VASP gives the energies, forces and stresses, and our own optimiser moves the atoms and the cell, with the stress corrected for the finite cutoff."}, "structure": {"cell": {"a": 6.454, "b": 11.031, "c": 6.485, "beta": 114.14}, "sites": [["Au", "4e", 0.0404, 0.0881, 0.2372], ["Cl", "4e", 0.1967, 0.6588, 0.1074], ["Cl", "4e", 0.2668, 0.0069, 0.061], ["Cl", "4e", 0.3448, 0.1741, 0.5206]], "relaxed_in": "rev-vdW-DF2", "starting_structure": "a measured one from the Crystallography Open Database", "before_relaxation": {"space_group": "P2_1/c", "cell": {"a": 6.57, "b": 11.04, "c": 6.44, "beta": 113.3}, "sites": [["Au", "4e", 0.0415, 0.0868, 0.2337], ["Cl", "4e", 0.18, 0.662, 0.105], ["Cl", "4e", 0.258, 0.003, 0.059], ["Cl", "4e", 0.335, 0.169, 0.509]]}}, "values": {"volume_Å3_per_atom": 26.33, "density_g_per_cm3": 4.78, "formation_energy_eV_per_atom": -0.397, "band_gap_eV": 1.05, "least_direct_gap_eV": 1.14, "magnetic_order": "none"}, "measured": ["Measured at an unlisted temperature: a = 6.570 Å, b = 11.040 Å, c = 6.440 Å and β = 113.30° (Clark et al., Acta Crystallographica, 1958; COD 2310075). The relaxed volume is 1.8% smaller. In the measured cell, the relaxed fractional coordinates put every atom within 0.11 Å of its measured place."], "notes_on_the_results": {"notes": ["Relaxed AuCl₃: space group P2_1/c, 16 atoms in the primitive cell, 26.33 Å³ per atom, 4.78 g/cm³", "Neighbours: Au has 4 Cl (1 at 2.28, 1 at 2.29 and 2 at 2.37 Å) [AuCl₄ square, angles 85 to 93°]. Cl1 has 1 Au at 2.29 Å. Cl2 has 2 Au at 2.37 Å (95° apart). Cl3 has 1 Au at 2.28 Å. The shortest Au–Au distance is 3.49 Å.", "The strongest bonds, judged by their lengths, form separate Au₂Cl₆ groups, and the shortest contact between those is Cl–Cl at 3.39 Å.", "DFT ends in this structure both from the starting structure and from a learned potential's guess.", "Formation energy: −0.397 eV per atom, from fcc Au (space group Fm-3m) and Cl₂ molecules.", "Magnetism: no moments survive from a start with parallel spins.", "Band gap (rev-vdW-DF2): 1.05 eV, indirect, from the zone-boundary point k = (0.5, 0, 0) to a point near k = (0.56, 0, −0.38). The least direct gap is 1.14 eV, at a point near k = (0.56, 0, −0.21). Here k is in the reciprocal axes of the conventional cell."]}, "run_times": {"this_calculation": ["VASP, rev-vdW-DF2 single point, 2 runs (16 atoms, 12 k-points, spin-polarised, light settings): 58 to 69 s each on 32 vCPUs (AMD EPYC).", "The learned potential PET-OMat, finite-difference Hessian to precondition DFT's relaxation, 3 runs (16 atoms): 10 to 12 s each on 4 vCPUs (AMD EPYC), summing to 32 s.", "VASP, rev-vdW-DF2 relaxation, 3 runs (16 atoms): from 3.8 min (8 k-points, 5 steps) to 5.8 min (12 k-points, 8 steps) on 32 vCPUs, summing to 15 min.", "VASP, rev-vdW-DF2 single point with band energies (16 atoms, 24 k-points, bands at 150 k-points): 4.7 min on 32 vCPUs (AMD EPYC).", "Together these used 11 vCPU-hours."]}}